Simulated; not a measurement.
{"formula": "MgSnGe2Cl8", "space_group": "P-1", "property": "band gap", "method": {"name": "HSE06, without phonons or spin–orbit coupling, but for the values that name the coupling", "program": "dft", "known_error": "In our tests on 31 oxides and halides of Zn, Cd, Ga, In, Ge, Sn or Sb, HSE06's gap was nearly always narrower than the measured one, by 0.55 eV on average."}, "notes": ["HSE06's band edges were sought on its k-mesh, at points where the ground state's bands lie at or near their edges, and where its own levels pointed to a narrower gap. So a place that symmetry doesn't fix is usually taken from those bands, and is only rough.", "The change that spin–orbit coupling makes to the gap is from HSE06 made self-consistent with it.", "Coordinates of k are in the reciprocal axes of the conventional cell."], "values": {"band_gap_eV": 3.63, "gap_type": "indirect", "valence_top_at": "zone-boundary point k = (0, 0, 0.5)", "conduction_bottom_at": "zone-boundary point k = (0, 0.5, 0)", "least_direct_gap_eV": 3.83, "least_direct_gap_at": "near k = (0, 0.13, 0.5)", "band_gap_with_spin_orbit_eV": 3.56, "least_direct_gap_with_spin_orbit_eV": 3.79}, "structure": {"cell": {"a": 5.908, "b": 6.652, "c": 8.063, "alpha": 88.38, "beta": 91.74, "gamma": 87.55}, "sites": [["Mg", "1a", 0, 0, 0], ["Sn", "1b", 0, 0, 0.5], ["Ge", "2i", 0.4758, 0.4425, 0.7654], ["Cl", "2i", 0.2104, 0.8209, 0.7863], ["Cl", "2i", 0.2247, 0.315, 0.9603], ["Cl", "2i", 0.2819, 0.8858, 0.2332], ["Cl", "2i", 0.2619, 0.3489, 0.5298]], "relaxed_in": "r²SCAN+rVV10", "starting_structure": "a calculated one from the Alexandria database"}, "ground_state": {"method": "r²SCAN+rVV10", "program": "dft", "energy_above_hull_meV_per_atom": 65, "band_gap_eV": 3.07, "band_gap_with_spin_orbit_eV": 3.0, "magnetic_order": "none"}, "run_times": {"this_property": ["HSE06 single point with band energies, 2 runs (12 atoms): 7 s (12 k-points, bands at 2 k-points) and 35 s (20 k-points, bands at 7 k-points) on 16 vCPUs.", "HSE06+SOC single point with band energies (12 atoms, 12 k-points, bands at 2 k-points): 61 s on 16 vCPUs (Intel Xeon).", "Together these used 27 vCPU-minutes."]}}